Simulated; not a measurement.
{"formula": "BiCuOSe", "space_group": "P4/nmm", "property": "point defect", "of": {"defect": "Bi vacancy"}, "method": {"name": "HSE06 supercell at one k-point, with the atoms held where r²SCAN left them after a search in PBEsol, and corrected for its size", "program": "VASP 6.6.1, with our DFT code for the band gap and the permittivities, and pydefect 0.10.1 for the correction"}, "notes": ["Charges from +1 to −3 were calculated, in a supercell of 64 atoms whose images lie 11.1 Å apart. There, at one mean-value k-point, away from Γ, VASP relaxed 13 defect structures with PBEsol, and then, with r²SCAN, the best at each charge that the defect held. A relaxation stops, often at its first step in the second functional, once it is predicted to gain under 4 meV more in the first or 8 meV in the second, and that gain is counted. One that runs out of steps may have up to 50 meV left. The size correction (after Kumagai and Oba) uses a static permittivity of 40 to 136 by axis.", "At a charge of −1 or above, the vacancy's holes can bond the anions around it in many ways. So further starting structures brought those anions together, or moved one towards the empty site. The most promising new structures, if any, were also relaxed in r²SCAN, and count where it finds them clearly lower. A still lower one isn't ruled out.", "The remaining notes are on the crystal's structure and ground state.", "The ground state's two gaps alone don't show whether spin–orbit coupling has inverted the bands.", "r²SCAN puts Cu's and Ag's filled d levels too high, so such a compound's gap is typically 0.6 to 1.1 eV too narrow, and can close.", "With spin–orbit coupling a gap in r²SCAN is usually too narrow, unless the bands are inverted, so it needn't be nearer the real one than the gap without."], "caution": "Some of these results are doubtful; see the notes after them.", "structure": {"origin_choice": 2, "cell": {"a": 3.916, "c": 9.035}, "sites": [["Bi", "2c", 0.25, 0.25, 0.3612], ["Cu", "2a", 0.75, 0.25, 0], ["O", "2b", 0.75, 0.25, 0.5], ["Se", "2c", 0.25, 0.25, 0.8276]], "relaxed_in": "r²SCAN", "starting_structure": "a calculated one from the Materials Project"}, "values": {"host_band_gap_eV": 1.13}, "ground_state": {"method": "r²SCAN", "program": "our DFT code", "energy_above_hull_meV_per_atom": 0, "magnetic_order": "none"}, "notes_on_the_results": {"notes": ["VASP then ran HSE06 on two of the defect's structures and on the perfect cell, with the atoms held. Those are the states that were stable in r²SCAN or might become so, and the hybrid hasn't tested any other charge. The valence-band top is the perfect cell's highest level, moved by r²SCAN's step from its k-point to the true top, and the gap of 1.1 eV is HSE06's by our DFT code. These values leave out spin–orbit coupling, which narrows the ground state's gap by 0.35 eV.", "A carrier is widely spread in the hybrid. In so small a cell its exchange with itself and the size correction then make its level too deep, so that isn't settled. In our tests such acceptors came out 0.15 to 0.35 eV deeper than measured.", "As the Fermi level rises through the gap, the defect's charge seems to go from 0 to −1, then −2, then −3. (0/−1) isn't settled: at a charge of 0, a further hole may well be held like the one before it, but this method can't show by how much. (−1/−2) isn't settled: at a charge of −1, a further hole may well be held like the one before it, but this method can't show by how much. (−2/−3) isn't settled, and came out 0.10 eV above the valence-band top and 1.03 eV below the conduction-band bottom. It isn't known whether the defect can turn positive.", "Counting from the valence-band top, the study from r²SCAN's energies, in the same gap, has (0/−1) shallow, under 0.01 eV from the valence-band top by a hydrogen-like model; (−1/−2) shallow, under 0.01 eV from the valence-band top by a hydrogen-like model; (−2/−3) shallow, under 0.01 eV from the valence-band top by a hydrogen-like model.", "At a charge of −3, its 4 nearest O (at first 2.33 Å away) move about 0.15 Å outwards. At a charge of −2, with one unpaired electron, its 4 nearest O (at first 2.33 Å away) move about 0.2 Å outwards.", "At a charge of −2 a carrier has a wide orbital, which in so small a cell gains up to 0.12 eV too much by exchange with itself, so it may be bound that much less."], "on_the_method": {"known_error": "This sort of defect wasn't checked systematically, but donors' levels deeper than 0.1 eV were 0.3 eV from measured ones on average, and anion vacancies' 0.5 eV."}}, "run_times": {"this_property": ["Our DFT code, r²SCAN single point (8 atoms, 64 k-points): 7 s on 4 vCPUs (Intel Xeon).", "Our DFT code, r²SCAN single point (8 atoms, 256 k-points): 6 s on 4 vCPUs (Intel Xeon).", "Our DFT code, HSE06 single point with band energies (8 atoms, 147 k-points, bands at 6 k-points): 1.7 min on 16 vCPUs (Intel Xeon).", "Our DFT code, r²SCAN single point with band energies (8 atoms, 128 k-points, bands at 4 k-points): 8 s on 4 vCPUs (Intel Xeon).", "Our DFT code, r²SCAN DFPT Γ-point phonons, permittivity and Born charges with their ground state (8 atoms, 256 k-points, 1,014-point k-mesh for the density and further k-points of its own for the field's response): 2.1 min on 4 vCPUs (AMD EPYC 9R45).", "Our DFT code, r²SCAN DFPT Γ-point phonons with their ground state (8 atoms, 1,152 k-points): 6 s on one H100 GPU.", "pydefect, finite-size charge corrections, 16 runs: 2 to 4 s each on 4 vCPUs, summing to 39 s.", "Its runs, timed or not, include those on the perfect crystal, and the semilocal search for the defect's structures."]}}